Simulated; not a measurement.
{"formula": "RuC4O4F6", "space_group": "P-1", "property": "electronic permittivity and Born charges", "method": {"name": "HSE06 perturbation theory, with the ions held, on the structure from r²SCAN+rVV10, in its magnetic order", "program": "dft", "known_error": "In our tests of HSE06 on 15 magnetic insulators, beside four in which it gave no value or didn't finish, the electronic permittivity was typically 6% from the measured one, and no crystal's mean error was much over 10%, except in two compounds of Eu, whose values were 20 and 51% too high, but no tested crystal was made of layers or chains or had a moment on a 4d or 5d metal."}, "notes": ["The indices and the reflectance, at normal incidence, hold well below the gap and above the vibrations, and the polarisability is by Clausius and Mossotti's relation. A single permittivity is a mean over directions, and the single index and the reflectance follow from the mean electronic permittivity. The principal indices are listed lowest first, and the birefringence is their spread.", "Tensors have x along a and y in the plane of a and b, and a Born tensor is that of the atom at its site's listed position, with a row for each direction of the field. An element's sites are numbered in the structure's order.", "The structure's stability wasn't tested in HSE06.", "The remaining notes are on the crystal's structure and ground state.", "Without a U, the gap in r²SCAN+rVV10 of a compound with moments on an open d shell can be several times too narrow.", "r²SCAN+rVV10 can choose the wrong magnetic order, or give one to a crystal that really has none."], "caution": "Some of these results are doubtful; see the notes after them.", "values": {"electronic_permittivity": 2.39, "refractive_index": 1.54, "principal_refractive_indices": [1.503, 1.516, 1.613], "birefringence": 0.11, "reflectance_below_the_gap": 0.046, "electronic_polarisability_Å3_per_formula_unit": 13.8, "electronic_permittivity_tensor": [[2.6, -0.01, 0.04], [-0.01, 2.3, 0], [0.04, 0, 2.26]], "born_charges_e": [{"site": "Ru", "mean": 1.68, "tensor": [[2.06, 0.28, -0.3], [0.15, 1.62, 0.15], [-0.14, 0.17, 1.37]]}, {"site": "C1", "mean": 1.0, "tensor": [[1.18, -0.22, 0.43], [-0.21, 1.17, 0.17], [0.44, 0.14, 0.65]]}, {"site": "C2", "mean": 2.16, "tensor": [[1.91, -0.03, -0.04], [-0.07, 2.43, -0.18], [0, -0.07, 2.13]]}, {"site": "C3", "mean": 1.15, "tensor": [[1.78, -0.44, 0.71], [-0.14, 0.55, -0.35], [0.18, -0.39, 1.12]]}, {"site": "C4", "mean": 2.17, "tensor": [[2.1, -0.05, 0.1], [-0.01, 2.0, 0.01], [-0.03, 0.02, 2.41]]}, {"site": "O1", "mean": -0.97, "tensor": [[-1.66, -0.02, 0.16], [-0.03, -0.38, 0.29], [0.14, 0.3, -0.88]]}, {"site": "O2", "mean": -0.9, "tensor": [[-0.78, 0.23, -0.24], [0.28, -1.39, -0.3], [-0.21, -0.31, -0.52]]}, {"site": "O3", "mean": -0.88, "tensor": [[-0.84, -0.05, -0.33], [-0.07, -1.2, -0.39], [-0.36, -0.4, -0.6]]}, {"site": "O4", "mean": -1.19, "tensor": [[-1.93, 0.22, -0.44], [0.07, -0.43, 0.49], [-0.11, 0.51, -1.22]]}, {"site": "F1", "mean": -0.66, "tensor": [[-0.95, -0.26, -0.04], [-0.31, -0.67, -0.06], [0, -0.05, -0.38]]}, {"site": "F2", "mean": -0.71, "tensor": [[-0.39, 0, 0.24], [-0.02, -0.59, -0.06], [0.22, -0.11, -1.16]]}, {"site": "F3", "mean": -0.75, "tensor": [[-0.49, 0.28, -0.13], [0.36, -1.19, 0.3], [-0.18, 0.24, -0.57]]}, {"site": "F4", "mean": -0.68, "tensor": [[-0.61, 0.16, -0.32], [0.1, -0.44, 0.24], [-0.25, 0.3, -0.98]]}, {"site": "F5", "mean": -0.72, "tensor": [[-0.72, 0.27, 0.26], [0.27, -0.67, -0.19], [0.36, -0.25, -0.79]]}, {"site": "F6", "mean": -0.7, "tensor": [[-0.68, -0.36, -0.08], [-0.37, -0.82, -0.1], [-0.06, -0.11, -0.59]]}]}, "structure": {"cell": {"a": 5.248, "b": 8.659, "c": 8.179, "alpha": 86.96, "beta": 80.61, "gamma": 85.16}, "sites": [["Ru", "2i", 0.1741, 0.4637, 0.0618], ["C", "2i", 0.0431, 0.2309, 0.8628], ["C", "2i", 0.0551, 0.0721, 0.7843], ["C", "2i", 0.299, 0.6242, 0.7425], ["C", "2i", 0.4776, 0.7018, 0.599], ["O", "2i", 0.0624, 0.6303, 0.7385], ["O", "2i", 0.1377, 0.674, 0.1704], ["O", "2i", 0.2119, 0.2527, 0.9498], ["O", "2i", 0.4101, 0.562, 0.8593], ["F", "2i", 0.1813, 0.9731, 0.2125], ["F", "2i", 0.1711, 0.0815, 0.626], ["F", "2i", 0.1913, 0.9631, 0.864], ["F", "2i", 0.348, 0.7602, 0.4811], ["F", "2i", 0.3319, 0.4007, 0.4682], ["F", "2i", 0.4118, 0.1855, 0.3403]], "relaxed_in": "r²SCAN+rVV10", "starting_structure": "a measured one from the Crystallography Open Database"}, "ground_state": {"method": "r²SCAN+rVV10", "program": "dft", "energy_above_hull_meV_per_atom": 134, "magnetic_order": "ferromagnetic", "kind_of_order_is_decided_in_this_method": false}, "notes_on_the_results": {"notes": ["Where the gap without exact exchange is narrow or closed, as it is here, HSE06's electronic permittivity can be far off.", "The remaining notes are on the crystal's structure and ground state.", "The crystal's relaxation moved far from the starting structure.", "Its volume ends 9% smaller and its cell's c ends 10% shorter than in the measured structure from which it began. The calculation leaves out thermal and zero-point expansion.", "The magnetic order is undecided, since the lowest states are too close to rank with confidence.", "The ground state leaves out spin–orbit coupling, which is strong on Ru, and can change or remove the moments, and with them the order and any gap."]}, "run_times": {"this_property": ["HSE06 single point (30 atoms, 32 k-points, spin-polarised): 61 s on 16 vCPUs (AMD EPYC).", "HSE06 DFPT permittivity and Born charges with their ground state (30 atoms, 32 k-points, further k-points of its own for the field's response, spin-polarised): 18 min on 32 vCPUs (AMD EPYC).", "Together these used 9.9 vCPU-hours."]}}